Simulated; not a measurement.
{"formula": "CsH", "space_group": "Fm-3m", "property": "the elastic constants, and the bulk, shear and Young's moduli", "method": {"name": "small strains, starting from the crystal as relaxed in rev-vdW-DF2", "program": "VASP 6.6.1", "run_in": "rev-vdW-DF2", "as_run": ["VASP strained the relaxed crystal, in rev-vdW-DF2."], "in_general": "The cell is strained slightly along each independent direction, its atoms are relaxed, and the elastic constants are read from the stresses, in the ground state's own method and magnetic order. The moduli are Hill's means for a dense polycrystal at 0 K. They say how a perfect crystal gives at first, and nothing of when it yields or breaks. Our DFT code, VASP or ABINIT gives the forces and stresses, and our own scripts fit the constants to them. Outside our DFT code they also relax the atoms, and they correct VASP's stress for its cutoff."}, "notes": ["VASP strained the relaxed crystal, in rev-vdW-DF2."], "structure": {"cell": {"a": 6.31}, "sites": [["Cs", "4a", 0, 0, 0], ["H", "4b", 0.5, 0.5, 0.5]], "relaxed_in": "rev-vdW-DF2", "starting_structure": "a measured one from the Crystallography Open Database"}, "values": {"bulk_modulus_in_GPa": 10, "shear_modulus_in_GPa": 7, "Young's_modulus_in_GPa": 18}, "notes_on_the_results": {"notes": ["Elastic constants in GPa (atoms relaxed under strains of about 1%): C₁₁ = 27.0, C₁₂ = 1.7, C₄₄ = 5.0.", "A polycrystal, by Hill's mean: bulk modulus 10.1 GPa, shear modulus 7.4 GPa, Young's modulus 17.7 GPa, Poisson's ratio 0.21."]}, "run_times": {"this_calculation": ["The learned potential PET-OMat, finite-difference Hessian to precondition DFT's relaxation, 2 runs (2 atoms): 1 s each on 4 vCPUs (AMD EPYC).", "VASP, rev-vdW-DF2 relaxation in a fixed cell for the elastic constants, 2 runs (2 atoms, 7×7×7 k-mesh, 1 step): 25 to 26 s each on 16 vCPUs.", "Together these used 14 vCPU-minutes."]}}